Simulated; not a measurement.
{"material": "amorphous Si₄₈Al₂₉La₂₃ oxide", "family": "optical oxide films and glasses", "design": {"base": "Si", "second": "Al", "second_percent": 29, "third": "La", "third_percent": 23, "fourth": null, "fourth_percent": 0}, "nominal_atomic_percent": {"Al": 10.58, "La": 8.39, "O": 63.5, "Si": 17.52}, "method": "One cell of this glass, which learned potentials quenched from the melt and DFT then relaxed. One cell's values scatter about the glass's. Springs kept the hot anions from pairing. So fast a quench leaves more disorder than a real glass has, and the composition may really crystallise or unmix. VASP then calculated the cells in r²SCAN+rVV10 at one k-point, without spin. A cell counts as relaxed if no force is over 0.15 eV/Å. A learned potential proposes how the ions follow a strain or a field, and directions in which it slides are pinned. That can leave one cell's modulus a fifth too high. The moduli are Voigt's averages, an upper bound. Neighbours are counted within 1.32 times the cation's usual distance to its three nearest anions, and their means are over the cations. The mean bond length averages each kind of bond's median. The formation energy is from the elements' crystals and molecules, whose runs had their own cutoff and k-meshes, with no correction. The electrons' responses are plain r²SCAN's. The spectrum is of independent electrons on a finer mesh, with the empty bands raised by HSE06's shift. Tauc's line is fitted where α is 30,000 to 200,000 per cm, and no gap is given where it ends well below the cells' lowest transitions. The index is at 633 nm, from ε∞ in a finite field, with that spectrum's dispersion.", "check_against_measurements": {"summary": "Against measurements on dense films and bulk glasses of oxides and oxynitrides, this method's mean error, and its root-mean-square error in a change, were: density 1% low and 5% (45 cases); Young's modulus 18% low and 21% (29 cases); index 1% high and 3% (34 cases); dielectric constant κ 3% low and 37% (76 cases); Tauc gap 13% low and 23% (31 cases, and 1 with no value). Over amorphous materials of all sorts, they were 1% high and 2% for 50 bond lengths, and 1% high and 13% for 53 coordination numbers. No formation energy or thermal conductivity was compared.", "properties": {"density": {"bar": "met", "least_change_taken_as_resolved": "12%"}, "Young's modulus": {"bar": "missed, with an error in a change of 21% (23% among films), against a bar of 11% and 64% for predicting no change", "least_change_taken_as_resolved": "26%"}, "refractive index": {"bar": "missed, with an error in a change of 4.1% among films, against a bar of 3.5% and 19% for predicting no change", "least_change_taken_as_resolved": "7%"}, "dielectric constant κ": {"bar": "missed, with an error in a change of 37% (45% among films), against a bar of 15% and 90% for predicting no change", "least_change_taken_as_resolved": "57%"}, "Tauc gap": {"bar": "missed, with an error in a change of 23%, against a bar of 9% and 39% for predicting no change", "least_change_taken_as_resolved": "26%"}, "mean bond length": {"bar": "missed, with an error in a change of 2.7% among films, against a bar of 2% and 22% for predicting no change", "least_change_taken_as_resolved": "4%"}, "mean coordination number": {"bar": "missed, with an error in a change of 13% (15% among films), against a bar of 10% and 69% for predicting no change", "least_change_taken_as_resolved": "17%"}}}, "atoms_in_the_cell": {"Al": 10, "La": 8, "O": 61, "Si": 17}, "density_g_per_cm3": 3.479, "youngs_modulus_gpa": 58.562, "mean_coordination": 4.657, "mean_bond_length_angstrom": 1.981, "formation_energy_ev_per_atom": -3.221, "static_dielectric_constant": 9.057, "refractive_index": 1.653, "tauc_gap_ev": 6.318, "bulk_modulus_gpa": 48.187, "shear_modulus_gpa": 22.568, "electronic_dielectric_constant": 2.694, "hse06_gap_between_levels_at_gamma_ev": 5.799, "failures": [], "structure_from_the_learned_potential": {"cubic_cell_side_angstrom": 11.071, "positions_angstrom": {"Al": [[4.486, 9.308, 6.961], [4.157, 1.406, 0.463], [7.09, 10.887, 6.479], [6.401, 5.808, 8.283], [9.613, 10.117, 5.752], [8.841, 2.269, 2.517], [3.364, 5.371, 7.129], [10.118, 2.726, 10.677], [7.065, 2.888, 7.1], [7.333, 8.119, 3.624]], "La": [[1.082, 2.601, 5.443], [10.595, 6.776, 4.171], [3.864, 6.486, 1.815], [4.559, 10.778, 3.98], [6.031, 5.479, 4.704], [8.241, 5.87, 1.554], [1.061, 0.84, 1.85], [7.071, 10.961, 9.604]], "O": [[3.782, 1.627, 5.03], [6.936, 7.808, 5.326], [9.459, 2.674, 4.103], [5.387, 10.62, 6.21], [2.444, 1.264, 7.897], [7.233, 1.92, 10.331], [8.455, 3.632, 6.371], [6.742, 9.667, 3.1], [8.826, 3.986, 10.523], [8.475, 5.226, 4.206], [0.638, 3.39, 10.404], [6.882, 4.024, 8.637], [3.493, 10.908, 0.924], [7.428, 9.415, 7.499], [7.54, 3.477, 2.249], [9.514, 9.892, 9.705], [1.453, 7.254, 1.867], [1.515, 8.281, 4.675], [0.812, 6.594, 10.431], [1.57, 10.607, 6.201], [5.933, 3.193, 5.655], [5.921, 6.554, 9.835], [0.859, 10.55, 8.876], [3.692, 6.555, 4.048], [5.123, 9.135, 10.411], [3.263, 9.862, 8.053], [5.027, 8.047, 8.014], [3.411, 7.287, 10.233], [5.249, 2.084, 1.61], [10.487, 5.724, 1.722], [10.815, 10.181, 4.47], [2.526, 6.654, 6.333], [8.935, 7.725, 3.081], [10.752, 4.596, 5.296], [2.261, 10.585, 3.635], [6.445, 6.836, 2.778], [9.981, 10.972, 7.26], [3.9, 8.793, 5.381], [10.884, 10.286, 0.917], [8.141, 10.773, 5.166], [2.673, 4.975, 0.071], [4.535, 1.064, 9.83], [4.777, 2.279, 7.541], [10.025, 1.354, 9.538], [3.229, 3.879, 6.133], [2.408, 5.482, 8.563], [1.283, 2.291, 3.495], [10.024, 7.841, 0.43], [2.674, 2.349, 0.664], [8.219, 9.695, 0.762], [6.265, 4.179, 0.199], [7.705, 6.691, 7.539], [10.091, 2.22, 1.288], [5.986, 10.754, 0.954], [5.121, 5.504, 7.119], [7.229, 1.192, 7.567], [9.391, 8.334, 6.088], [5.128, 4.523, 2.596], [4.399, 8.729, 1.945], [3.153, 3.199, 9.387], [7.998, 0.777, 2.361]], "Si": [[7.349, 10.521, 1.884], [7.316, 3.501, 10.177], [2.275, 6.123, 9.982], [2.939, 7.518, 5.085], [10.37, 11.031, 8.815], [9.238, 4.005, 5.01], [4.646, 9.77, 0.793], [2.189, 3.463, 10.669], [7.881, 8.038, 6.68], [5.995, 3.493, 1.715], [2.008, 10.761, 7.765], [1.298, 9.927, 4.724], [3.732, 1.884, 8.692], [4.854, 7.743, 9.568], [4.401, 2.724, 5.994], [0.247, 6.86, 0.886], [9.772, 9.434, 0.227]]}}, "structure_relaxed_by_dft": {"cubic_cell_side_angstrom": 11.06, "positions_angstrom": {"Al": [[4.501, 9.308, 6.941], [4.177, 1.389, 0.463], [7.087, 10.893, 6.465], [6.397, 5.79, 8.273], [9.605, 10.112, 5.737], [8.84, 2.269, 2.519], [3.361, 5.366, 7.126], [10.114, 2.724, 10.665], [7.013, 2.887, 7.098], [7.322, 8.113, 3.619]], "La": [[1.089, 2.59, 5.414], [10.575, 6.763, 4.19], [3.85, 6.471, 1.83], [4.55, 10.776, 3.964], [6.038, 5.46, 4.701], [8.243, 5.866, 1.549], [1.078, 0.83, 1.832], [7.072, 10.929, 9.593]], "O": [[3.739, 1.615, 5.029], [6.918, 7.8, 5.319], [9.431, 2.666, 4.119], [5.39, 10.621, 6.182], [2.447, 1.285, 7.892], [7.215, 1.903, 10.33], [8.377, 3.675, 6.359], [6.729, 9.658, 3.095], [8.811, 3.972, 10.516], [8.472, 5.236, 4.191], [0.653, 3.377, 10.378], [6.865, 4.011, 8.637], [3.486, 10.887, 0.912], [7.401, 9.411, 7.487], [7.538, 3.476, 2.253], [9.513, 9.868, 9.693], [1.462, 7.27, 1.867], [1.506, 8.271, 4.674], [0.809, 6.584, 10.433], [1.584, 10.599, 6.189], [5.907, 3.168, 5.613], [5.924, 6.549, 9.824], [0.869, 10.546, 8.859], [3.688, 6.535, 4.07], [5.124, 9.128, 10.385], [3.295, 9.881, 8.043], [5.008, 8.023, 7.988], [3.41, 7.283, 10.23], [5.245, 2.071, 1.633], [10.492, 5.713, 1.744], [10.807, 10.193, 4.46], [2.525, 6.668, 6.356], [8.93, 7.734, 3.088], [10.723, 4.59, 5.31], [2.257, 10.571, 3.614], [6.446, 6.827, 2.765], [9.962, 10.954, 7.25], [3.89, 8.799, 5.37], [10.872, 10.27, 0.917], [8.135, 10.762, 5.152], [2.672, 4.97, 0.084], [4.547, 1.045, 9.813], [4.785, 2.284, 7.523], [10.02, 1.353, 9.524], [3.214, 3.878, 6.129], [2.414, 5.471, 8.566], [1.264, 2.322, 3.454], [10.001, 7.823, 0.442], [2.687, 2.324, 0.652], [8.205, 9.692, 0.756], [6.242, 4.163, 0.201], [7.697, 6.683, 7.536], [10.085, 2.21, 1.286], [5.973, 10.745, 0.95], [5.12, 5.475, 7.11], [7.221, 1.198, 7.559], [9.376, 8.33, 6.077], [5.122, 4.514, 2.61], [4.407, 8.706, 1.932], [3.198, 3.209, 9.393], [7.985, 0.785, 2.362]], "Si": [[7.338, 10.517, 1.882], [7.299, 3.483, 10.17], [2.273, 6.119, 9.98], [2.934, 7.516, 5.094], [10.362, 11.015, 8.803], [9.208, 4.005, 5.015], [4.64, 9.75, 0.78], [2.203, 3.456, 10.661], [7.864, 8.03, 6.674], [5.989, 3.486, 1.725], [2.024, 10.763, 7.754], [1.299, 9.919, 4.715], [3.748, 1.887, 8.686], [4.85, 7.733, 9.549], [4.377, 2.716, 5.978], [0.25, 6.858, 0.899], [9.756, 9.418, 0.229]]}}, "run_times": ["melt and quench on the learned potential PET-MAD-S 1.6 (with VASP's single points, to correct its pressure), 6 runs (96 to 104 atoms): 6,882 to 8,998 s each on 4 vCPUs (AMD EPYC).", "r²SCAN+rVV10 relaxation in VASP, 6 runs (96 to 104 atoms): 600 to 1,935 s each on 16 vCPUs (AMD EPYC).", "r²SCAN response to a field in VASP, 4 runs (96 to 104 atoms): 1,984 to 3,227 s each on 16 vCPUs (AMD EPYC).", "r²SCAN response to a field in VASP (again, by damped steps, as the Born charges had missed their sum rule), 3 runs (96 to 104 atoms): 1,606 to 3,472 s each on 16 vCPUs (AMD EPYC).", "r²SCAN+rVV10 force constants in VASP, 4 runs (96 to 104 atoms): 633 to 1,105 s each on 16 vCPUs (AMD EPYC, Intel Xeon).", "r²SCAN+rVV10 elastic constants in VASP, 6 runs (96 to 104 atoms): 1,055 to 2,064 s each on 16 vCPUs (AMD EPYC).", "HSE06 levels in VASP, 4 runs (96 to 104 atoms): 189 to 266 s each on 16 vCPUs (AMD EPYC).", "r²SCAN optical spectrum in VASP, 4 runs (96 to 104 atoms): 716 to 1,242 s each on 16 vCPUs (AMD EPYC)."]}